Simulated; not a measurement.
{"formula": "LiY4Se5", "space_group": "I4/m", "property": "plasma frequency and Fermi velocity", "method": {"name": "r²SCAN", "program": "The DFT code and BoltzTraP2 26.3.1", "known_error": "In our tests on 28 metals, its plasma frequencies missed the measured ones by 13% in the median and were mostly too high, most of all in the magnets Fe and FeSn, at 1.7 and 2.6 times the measured."}, "notes": ["BoltzTraP2 interpolated the bands from 352 irreducible k-points. The sums over the Fermi surface are at 300 K, without spin–orbit coupling. The plasma frequency is Drude's, unscreened. All electrons are taken to have one mean free path λ, which isn't calculated. Correlations that make electrons heavier are left out."], "values": {"plasma_frequency_eV": 4.26, "rms_fermi_velocity_1e5_m_per_s": 7.29, "resistivity_times_mean_free_path_1e-16_ohm_m2": 20.4, "lowest_plasma_frequency_eV": 3.65, "highest_plasma_frequency_eV": 5.27, "resistivity_times_mean_free_path_along_best_axis_1e-16_ohm_m2": 13.5, "resistivity_times_mean_free_path_along_worst_axis_1e-16_ohm_m2": 27.3}, "structure": {"cell": {"a": 9.051, "c": 5.723}, "sites": [["Li", "2a", 0, 0, 0], ["Y", "8h", 0.1991, 0.3991, 0], ["Se", "2b", 0, 0, 0.5], ["Se", "8h", 0.0964, 0.7071, 0]], "relaxed_in": "r²SCAN", "starting_structure": "a calculated one from the Alexandria database"}, "ground_state": {"method": "r²SCAN", "program": "dft", "energy_above_hull_meV_per_atom": 1, "magnetic_order": "none"}, "notes_on_the_results": {"notes": ["The plasma frequency is 3.65 eV in the ab plane and 5.27 along c, with a root mean square of 4.26. On their own k-mesh, these sums have 0.31 states per eV and atom at the Fermi level.", "The resistivity times λ is 27.3 × 10⁻¹⁶ Ω m² in the ab plane and 13.5 along c, with a harmonic mean of 20.4.", "The remaining notes are on the crystal's structure and ground state.", "An estimate puts this formula's other structure higher. It rests on a stored DFT result in the DFT code's r²SCAN+rVV10, shifted by a fit to the scale of the DFT code's r²SCAN. Only the shift depends on a structure that a learned potential relaxed."]}, "run_times": {"this_property": ["r²SCAN single point with band energies (10 atoms, 180 k-points, bands at 50 k-points): 17 s on 4 vCPUs (Intel Xeon).", "r²SCAN single point with band energies, 4 runs (10 atoms, 180 k-points): from 11 s (bands at 125 k-points) to 32 s (bands at 320 k-points) on 16 vCPUs (Intel Xeon), summing to 78 s.", "BoltzTraP2, band interpolation and Boltzmann transport, 3 runs (10 atoms, 5 bands): from 5 s (50 irreducible k-points) to 9 s (352 irreducible k-points) on 4 vCPUs (AMD EPYC), summing to 20 s.", "Together these used 23 vCPU-minutes."]}}